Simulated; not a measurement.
{"formula": "Li3Mg2NbO6", "space_group": "Fddd", "property": "relaxed structure and formation energy", "method": {"name": "r²SCAN", "program": "dft", "known_error": "On oxides and halides in our tests, it missed measured formation enthalpies by 0.07 eV per atom and volumes by 1% on average. Its competing phases and elements may have used any of our builds. Put on one zero, their energies agreed within 0.13 meV per atom in nine of ten, but about one magnetic run in fifty ended in another state."}, "notes": ["A learned potential took the relaxation's first steps, and DFT finished it. No distortion of lower symmetry was looked for, except any that an order of spins or orbitals brings, so the crystal may be unstable against one.", "The hull is built from a list of measured and predicted phases of these elements, in the same method. Most of those were relaxed by a learned potential and then loosely by DFT, which in a few left the potential's cell as it was.", "In our tests the cohesive energies of 22 transition metals missed by 0.4 eV per atom on average, and a compound carries its elements' errors in proportion.", "A label such as Li1 counts that element's sites, in the structure's order.", "The formation energy is relative to bcc Li, hcp Mg, bcc Nb and O₂ molecules.", "Our list of phases has no other structure of this formula, so none was compared.", "In a wide-gap oxide of Ti, V, Nb, Ta, Mo or W, the gap in r²SCAN is typically 0 to 15% below the measured edge of absorption, by our tests."], "values": {"formation_energy_eV_per_atom": -2.746, "energy_above_hull_meV_per_atom": 0, "cohesive_energy_eV_per_atom": 5.38, "band_gap_eV": 4.18, "gap_is_direct": false, "least_direct_gap_eV": 4.19, "density_g_per_cm3": 3.87, "volume_Å3_per_atom": 9.24, "magnetic_order": "none", "dimensions_of_bonding": 3, "is_polar": false, "nearest_neighbours_Å": {"Nb–O": 2.0, "Li–O": 2.04, "Mg–O": 2.08}, "neighbours": {"Li1": "6 O (4 at 2.05 and 2 at 2.41 Å) [LiO₆ octahedron, uneven bonds, angles 87 to 93°]", "Li2": "6 O (2 at 2.04, 2 at 2.08 and 2 at 2.32 Å) [LiO₆ octahedron, uneven bonds, angles 83 to 96°]", "Mg": "6 O (2 at 2.08 and 4 at 2.09 Å) [MgO₆ octahedron, angles 82 to 95°]", "Nb": "6 O at 2.00 Å [NbO₆ octahedron, angles 87 to 93°]", "O1": "1 Nb at 2.00 Å, 3 Li (2 at 2.04 and 1 at 2.41 Å) and 2 Mg at 2.09 Å", "O2": "1 Nb at 2.00 Å, 3 Li (1 at 2.05, 1 at 2.08 and 1 at 2.32 Å) and 2 Mg at 2.08 and 2.09 Å"}, "shortest_distances_of_other_pairs_Å": {"Li–Mg": 2.86, "Li–Nb": 2.9, "Mg–Mg": 2.97, "Li–Li": 3.0, "Mg–Nb": 3.03}, "lowest_mixture_of_other_formulas": [{"formula": "Li3NbO4", "space_group": "I-43m", "share_of_atoms": 0.667, "formation_energy_eV_per_atom": -2.628, "structure_is_from": "the Materials Project"}, {"formula": "MgO", "space_group": "Fm-3m", "share_of_atoms": 0.333, "formation_energy_eV_per_atom": -2.973, "structure_is_from": "the Materials Project"}], "energy_above_that_mixture_meV_per_atom": -3}, "structure": {"origin_choice": 2, "cell": {"a": 5.792, "b": 8.802, "c": 17.392}, "sites": [["Li", "8a", 0.125, 0.125, 0.125], ["Li", "16g", 0.125, 0.125, 0.457], ["Mg", "16g", 0.125, 0.125, 0.2893], ["Nb", "8b", 0.125, 0.125, 0.625], ["O", "16f", 0.125, 0.3983, 0.125], ["O", "32h", 0.119, 0.3617, 0.9558]], "relaxed_in": "r²SCAN", "before_relaxation": {"source": "a calculated one from the Open Quantum Materials Database", "space_group": "Fddd", "origin_choice": 2, "cell": {"a": 5.833, "b": 8.633, "c": 17.506}, "sites": [["Li", "8a", 0.125, 0.125, 0.125], ["Li", "16g", 0.125, 0.125, 0.4574], ["Mg", "16g", 0.125, 0.125, 0.2891], ["Nb", "8b", 0.125, 0.125, 0.625], ["O", "16f", 0.125, 0.3917, 0.125], ["O", "32h", 0.1199, 0.364, 0.9564]]}}, "notes_on_the_results": {"notes": ["Through its 6 O, Li1 shares edges with 4 Li, 6 Mg and 2 Nb, and corners with 4 Li (Li–O–Li 173°) and 2 Nb. Through its 6 O, Li2 shares edges with 4 Li, 5 Mg and 3 Nb, and corners with 4 Li (Li–O–Li 168 to 173°) and 2 Mg. Through its 6 O, Mg shares edges with 8 Li, 2 Mg and 2 Nb, and corners with 2 Li, 2 Mg (Mg–O–Mg 169°) and 2 Nb. Through its 6 O, Nb shares edges with 8 Li and 4 Mg, and corners with 2 Li and 4 Mg.", "The relaxed crystal is itself among the listed phases, one from OQMD.", "No moments survive from a start with parallel spins.", "The band gap is indirect, from the zone-boundary point k = (0, 0, 1) to Γ. The least direct gap lies at Γ. Here k is in the reciprocal axes of the conventional cell."]}, "run_times": {"relaxation_and_ground_state": ["The learned potential PET-MAD, first guess at the structure, which DFT may not use (24 atoms): 17 s on 4 vCPUs (AMD EPYC).", "r²SCAN single point (24 atoms, 48 k-points, spin-polarised): 33 s on 4 vCPUs (Intel Xeon).", "r²SCAN single point (24 atoms, 189 k-points): 5 s on 16 vCPUs (Intel Xeon).", "r²SCAN relaxation (24 atoms, 48 k-points, 5 steps): 11 s on 16 vCPUs (Intel Xeon).", "r²SCAN single point with band energies (24 atoms, 48 k-points, bands at 54 k-points): 7 s on 16 vCPUs (Intel Xeon).", "r²SCAN single point with band energies (24 atoms, 48 k-points, bands at 9 k-points): 12 s on 4 vCPUs (Intel Xeon).", "Together these used 10 vCPU-minutes."]}}